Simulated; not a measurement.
{"formula": "Cd3BeS4", "space_group": "I-42m", "property": "point defect", "of": {"defect": "S vacancy"}, "method": {"name": "HSE06 supercell at one k-point, with the atoms held where r²SCAN left them after a search in PBEsol, and corrected for its size", "program": "VASP 6.6.1, with our DFT code for the band gap and the permittivities, and pydefect 0.10.1 for the correction", "known_error": "Seven anion vacancies' levels were 0.5 eV from measured ones on average."}, "notes": ["Charges from +2 to −2 were calculated, in a supercell of 48 atoms whose images lie 10.5 Å apart. There, at one mean-value k-point, away from Γ, VASP relaxed 14 defect structures with PBEsol, and then, with r²SCAN, the best at each charge that the defect held. A relaxation stops, often at its first step in the second functional, once it is predicted to gain under 4 meV more in the first or 8 meV in the second, and that gain is counted. One that runs out of steps may have up to 50 meV left. The size correction (after Kumagai and Oba) uses a static permittivity of 8.9 to 9.2 by axis.", "The remaining notes are on the crystal's structure and ground state.", "The gap in r²SCAN is typically 20 to 30% too narrow, by our tests."], "caution": "Some of these results are doubtful; see the notes after them.", "values": {"host_band_gap_eV": 2.71, "stable_charges": [2, 0], "transition_levels": [{"charges": "+2/0", "above_valence_band_eV": 1.33, "below_conduction_band_eV": 1.38}]}, "structure": {"cell": {"a": 5.634, "c": 11.119}, "sites": [["Cd", "2a", 0, 0, 0], ["Cd", "4d", 0, 0.5, 0.25], ["Be", "2b", 0, 0, 0.5], ["S", "8i", 0.2186, 0.2186, 0.3887]], "relaxed_in": "r²SCAN", "starting_structure": "a calculated one from the Alexandria database"}, "ground_state": {"method": "r²SCAN", "program": "our DFT code", "energy_above_hull_meV_per_atom": 32, "magnetic_order": "none"}, "notes_on_the_results": {"notes": ["VASP then ran HSE06 on four of the defect's structures and on the perfect cell, with the atoms held. Those are the states that were stable in r²SCAN or might become so, and the hybrid hasn't tested any other charge. The valence-band top is the perfect cell's highest level, moved by r²SCAN's step from its k-point to the true top, and the gap of 2.7 eV is HSE06's by our DFT code.", "As the Fermi level rises through the gap, the defect's charge goes from +2 to 0. (+2/0) lies 1.33 eV above the valence-band top and 1.38 eV below the conduction-band bottom. It takes more than one electron at once (negative U), and there the charge +1 lies 0.43 eV higher. No negative state was found to be stable in the gap.", "Counting from the valence-band top, the study from r²SCAN's energies, in the same gap, has (+2/0) at 1.17 eV.", "At a charge of +2, its nearest Be (at first 2.14 Å away) moves about 0.6 Å outwards, and its 3 nearest Cd (at first 2.53 to 2.56 Å away) move about 0.55 Å outwards. At a charge of 0, its nearest Be (at first 2.14 Å away) moves about 0.6 Å outwards, and its 3 nearest Cd (at first 2.53 to 2.56 Å away) move about 0.5 Å inwards.", "HSE06 often makes so wide a gap too narrow, by a few tenths of an eV or, in the widest, by over 2 eV, so levels may lie further from one edge or both than is given, and one just inside the true gap may be missed."]}, "run_times": {"this_property": ["Our DFT code, r²SCAN single point (8 atoms, 75 k-points): 5 s on 4 vCPUs (AMD EPYC 9R45).", "Our DFT code, HSE06 single point with band energies (8 atoms, 75 k-points, bands at 2 k-points): 43 s on 16 vCPUs (Intel Xeon).", "Our DFT code, r²SCAN single point with band energies (8 atoms, 5×5×5 k-mesh, bands at 4 k-points): 8 s on 4 vCPUs (Intel Xeon Platinum 8175M).", "Our DFT code, r²SCAN DFPT Γ-point phonons, permittivity and Born charges with their ground state (8 atoms, 5×5×5 k-mesh, further k-points of its own for the field's response): 28 s on 16 vCPUs (AMD EPYC).", "pydefect, finite-size charge corrections, 17 runs: 2 to 3 s each on 4 vCPUs (AMD EPYC), summing to 41 s.", "Its runs, timed or not, include those on the perfect crystal, and the semilocal search for the defect's structures."]}}